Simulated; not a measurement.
{"formula": "Y2GeNbN5", "space_group": "Cmc2_1", "property": "Seebeck coefficient against doping and temperature", "of": {"carriers": "electrons"}, "method": {"name": "Boltzmann equation at a constant relaxation time, on r²SCAN's bands with spin–orbit coupling", "program": "The DFT code and BoltzTraP2 26.3.1", "known_error": "In our tests on 18 doped crystals with gaps under 1 eV in r²SCAN, it missed 76 measured coefficients by 24 μV/K in the median, and nine in ten by under 100. Our checks add no k-points between the lines that a note describes, so a value can occasionally be off by several times what they show, above all where many bands cross near an edge, as in a supercell."}, "notes": ["The undoped values hang on the gap, and the coefficient above all on the assumption that electrons and holes have the same relaxation time. At 300 K they hold only for a perfect crystal, since a real one's defects can outnumber so few carriers.", "Each mass is that of one parabolic band with as many electrons and the same conductivity or Seebeck coefficient. Those are of the electrons alone, and count the undoped crystal's own among them.", "While one sign of carrier conducts, the coefficient depends on how the relaxation time changes with energy, and not on its length. The second set of values has scattering in proportion to the density of states, which in doped crystals missed measurements by more, nearly always falling short, and sometimes had the wrong sign.", "The highest power factor is sought among the dopings of 10¹⁷ to 10²¹ per cm³ that give the coefficient the carriers' own sign, and leave the Fermi level within 0.5 eV of the gap.", "Doping only moves the Fermi level in the static crystal's bands, which is crude at 10²¹ per cm³. Phonon drag and polarons are left out, and whether the crystal can be so doped or so heated isn't calculated."], "caution": "Some of these results are doubtful; see the notes after them.", "structure": {"cell": {"a": 3.164, "b": 13.64, "c": 10.087}, "sites": [["Y", "4a", 0, 0.1174, 0], ["Y", "4a", 0, 0.1293, 0.4321], ["Ge", "4a", 0, 0.491, 0.2377], ["Nb", "4a", 0, 0.2259, 0.7073], ["N", "4a", 0, 0.057, 0.6644], ["N", "4a", 0, 0.2855, 0.0688], ["N", "4a", 0, 0.2965, 0.3428], ["N", "4a", 0, 0.3704, 0.7026], ["N", "4a", 0, 0.4995, 0.4202]], "relaxed_in": "r²SCAN", "starting_structure": "a calculated one from the Alexandria database"}, "values": {"net_doping_per_cm3": [1e+18, 1e+19, 1e+20, 1e+21], "seebeck_coefficient_microvolt_per_K": {"300 K": [-427, -235, -85, -20], "600 K": [-504, -329, -153, -40], "900 K": [-243, -357, -201, -59]}, "seebeck_coefficient_with_scattering_by_density_of_states_microvolt_per_K": {"300 K": [-376, -186, -46, -14], "600 K": [-454, -269, -96, -28], "900 K": [-323, -309, -141, -39]}, "seebeck_coefficient_by_axis_microvolt_per_K": {"a": {"300 K": [-427, -235, -85, -19], "600 K": [-512, -328, -152, -38], "900 K": [-347, -368, -200, -56]}, "b": {"300 K": [-421, -229, -73, 9], "600 K": [-467, -307, -123, 14], "900 K": [14, -280, -155, 12]}, "c": {"300 K": [-432, -240, -92, -26], "600 K": [-493, -342, -168, -52], "900 K": [-113, -354, -221, -73]}}, "conductivity_over_relaxation_time_1e18_per_ohm_m_s": {"300 K": [0.06, 0.59, 5.4, 36], "600 K": [0.057, 0.54, 5.0, 36], "900 K": [0.2, 0.53, 4.7, 35]}, "conductivity_over_relaxation_time_by_axis_1e18_per_ohm_m_s": {"a": {"300 K": [0.13, 1.3, 11, 75], "600 K": [0.12, 1.1, 11, 74], "900 K": [0.37, 1.1, 9.8, 72]}, "b": {"300 K": [0.021, 0.21, 1.7, 3.4], "600 K": [0.018, 0.17, 1.5, 3.4], "900 K": [0.074, 0.15, 1.2, 3.3]}, "c": {"300 K": [0.032, 0.32, 3.0, 30], "600 K": [0.033, 0.31, 3.0, 30], "900 K": [0.15, 0.34, 3.0, 29]}}, "undoped_seebeck_coefficient_microvolt_per_K": {"300 K": -346, "600 K": -212, "900 K": -177}, "undoped_seebeck_coefficient_with_scattering_by_density_of_states_microvolt_per_K": {"300 K": -633, "600 K": -378, "900 K": -299}, "undoped_seebeck_coefficient_by_axis_microvolt_per_K": {"a": {"300 K": -660, "600 K": -394, "900 K": -308}, "b": {"300 K": -185, "600 K": 27, "900 K": 104}, "c": {"300 K": 235, "600 K": 67, "900 K": -26}}, "undoped_conductivity_over_relaxation_time_1e18_per_ohm_m_s": {"300 K": 1.5e-05, "600 K": 0.014, "900 K": 0.18}, "undoped_conductivity_over_relaxation_time_by_axis_1e18_per_ohm_m_s": {"a": {"300 K": 2.7e-05, "600 K": 0.024, "900 K": 0.32}, "b": {"300 K": 6e-06, "600 K": 0.0056, "900 K": 0.073}, "c": {"300 K": 1.3e-05, "600 K": 0.011, "900 K": 0.14}}, "undoped_carriers_of_each_sign_per_cm3": {"300 K": 170000000000000.0, "600 K": 1.7e+17, "900 K": 2.5e+18}, "fermi_level_above_the_conduction_band_bottom_eV": {"300 K": [-0.06, 0.0, 0.12, 0.44], "600 K": [-0.18, -0.06, 0.09, 0.44], "900 K": [-0.24, -0.15, 0.05, 0.43]}, "conductivity_mass_in_electron_masses": {"300 K": [0.47, 0.47, 0.53, 0.78], "600 K": [0.52, 0.52, 0.56, 0.79], "900 K": [0.57, 0.57, 0.6, 0.81]}, "seebeck_mass_in_electron_masses": {"300 K": [0.6, 0.6, 0.64, 0.67], "600 K": [0.64, 0.64, 0.67, 0.68], "900 K": [0.67, 0.67, 0.69, 0.67]}, "highest_power_factor_over_relaxation_time_1e10_W_per_m_K2_s": {"300 K": 4.1, "600 K": 12, "900 K": 21}, "doping_at_that_power_factor_per_cm3": {"300 K": 4e+19, "600 K": 2e+20, "900 K": 2e+20}, "seebeck_coefficient_at_that_power_factor_microvolt_per_K": {"300 K": -133, "600 K": -127, "900 K": -142}, "gap_of_these_bands_eV": 0.59}, "ground_state": {"method": "r²SCAN", "program": "dft", "energy_above_hull_meV_per_atom": 4, "magnetic_order": "none"}, "notes_on_the_results": {"notes": ["The undoped crystal's own electrons and holes change the coefficient by 10 μV/K or more up to 10¹⁸ per cm³ at 600 K and up to 10¹⁹ at 900 K, and the second set's often at heavier doping and lower temperature too. Those values hang on the gap, and on giving electrons and holes the same relaxation time. r²SCAN usually makes a gap too narrow. HSE06 gives these bands a gap of 1.09 eV.", "The bands have a gap of 0.59 eV, against a gap of 0.59 eV without spin–orbit coupling.", "Within 0.3 eV of their bottom, the conduction bands have minima at the zone-boundary point k = (0, 1, 0) (one valley). Here k is in the reciprocal axes of the conventional cell. Valleys with a barrier of under 15 meV between them count as one. Where two bands cross, the interpolation can make the crossing look like a valley.", "The sums count the calculated bands' states within 1.2 eV of the band edges, with BoltzTraP2's limit on the Fermi function's argument (fd._FD_XMAX) set to 60. For the second set, our script finds the mean squared velocity at each energy in bins of 0.005 meV, on up to eight randomly shifted k-meshes.", "BoltzTraP2 interpolated the bands from 759 k-points that symmetry leaves distinct, and misses further points near the edges by about 1 meV. The crystal's lattice planes lie up to 10.1 Å apart, so each k-point near a band edge was put on a line of 16 across the zone, at right angles to those planes. As a check, the sums were repeated with lines of half as many, and with a Fourier series that is smoother from one line to the next, each time with other random shifts. That changes the given tables of Seebeck coefficients and conductivities by 5% or less, with a coefficient's size taken as at least 86 μV/K and at most 500.", "The values without an axis are for grains of all orientations side by side. It can conduct under 5% as well along b as it does at best, so the coefficient there is of little use, and a few carriers of the other sign can set it.", "The remaining notes are on the crystal's structure and ground state.", "At its size, the gap in r²SCAN is typically 20 to 40% too narrow, by our tests, and can be under half the real one."]}, "run_times": {"this_property": ["r²SCAN+SOC single point with band energies, 3 runs (18 atoms, 120 k-points): from 53 s (bands at 87 k-points) to 77 s (bands at 97 k-points) on 16 vCPUs (Intel Xeon), summing to 3.2 min.", "r²SCAN+SOC single point with band energies, 3 runs (18 atoms, 120 k-points, bands at 187 k-points): 2.0 to 3.0 min each on 16 vCPUs (Intel Xeon), summing to 7.6 min.", "BoltzTraP2, band interpolation and Boltzmann transport, 3 runs (18 atoms, 20 bands): from 25 s (400 irreducible k-points) to 37 s (759 irreducible k-points) on 4 vCPUs (AMD EPYC), summing to 88 s.", "BoltzTraP2, band interpolation and search for valleys (18 atoms, 20 bands, 204 irreducible k-points): 4 s on 4 vCPUs (AMD EPYC).", "Together these used 3.0 vCPU-hours."]}}